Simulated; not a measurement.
{"formula": "Mg2GeO4", "space_group": "Fd-3m", "property": "point defect", "of": {"defect": "Sb on Ge's site"}, "method": {"name": "HSE06 supercell at one k-point, with the atoms held where r²SCAN left them after a search in PBEsol, and corrected for its size", "program": "VASP 6.6.1, with our DFT code for the band gap and the permittivities, and pydefect 0.10.1 for the correction", "known_error": "Twenty donors' levels were 0.13 eV from measured ones on average, but the eight deeper than 0.1 eV were 0.3 off and the worst 1.2."}, "notes": ["Charges from +1 to −1 were calculated, in a supercell of 84 atoms whose images lie 10.1 Å apart. There, at one mean-value k-point, away from Γ, VASP relaxed eight defect structures with PBEsol, and then, with r²SCAN, the best at each charge that the defect held. A relaxation stops, often at its first step in the second functional, once it is predicted to gain under 4 meV more in the first or 8 meV in the second, and that gain is counted. One that runs out of steps may have up to 50 meV left. The size correction (after Kumagai and Oba) uses a static permittivity of 8.0.", "Only the nearest neighbours are listed, so longer bonds may be left out.", "The remaining notes are on the crystal's structure and ground state.", "The measured crystal that matches it was made under high pressure, and may be only metastable at normal pressure.", "The gap in r²SCAN is typically 20 to 30% too narrow, by our tests."], "caution": "Some of these results are doubtful; see the notes after them.", "values": {"host_band_gap_eV": 5.22, "stable_charges": [1, 0, -1], "transition_levels": [{"charges": "+1/0", "above_valence_band_eV": 3.85, "below_conduction_band_eV": 1.37}, {"charges": "0/-1", "above_valence_band_eV": 4.59, "below_conduction_band_eV": 0.63}]}, "structure": {"origin_choice": 2, "cell": {"a": 8.248}, "sites": [["Mg", "16c", 0, 0, 0], ["Ge", "8b", 0.375, 0.375, 0.375], ["O", "32e", 0.2502, 0.2502, 0.2502]], "relaxed_in": "r²SCAN", "starting_structure": "a measured one from the Crystallography Open Database"}, "ground_state": {"method": "r²SCAN", "program": "our DFT code", "energy_above_hull_meV_per_atom": 0, "magnetic_order": "none"}, "notes_on_the_results": {"notes": ["VASP then ran HSE06 on three of the defect's structures and on the perfect cell, with the atoms held. Those are the states that were stable in r²SCAN or might become so, and the hybrid hasn't tested any other charge. The valence-band top is the perfect cell's highest level, moved by r²SCAN's step from its k-point to the true top, and the gap of 5.2 eV is HSE06's by our DFT code.", "As the Fermi level rises through the gap, the defect's charge goes from +1 to 0, then −1. (+1/0) lies 3.85 eV above the valence-band top and 1.37 eV below the conduction-band bottom. (0/−1) lies 4.59 eV above the valence-band top and 0.63 eV below the conduction-band bottom.", "Counting from the valence-band top, the study from r²SCAN's energies, in the same gap, has (+1/0) at 3.75 eV; (0/−1) at 4.55 eV.", "At a charge of +1, it has 4 O at 1.89 Å, where Ge had 4 O at 1.78 Å. At a charge of 0, with one unpaired electron and 91% of the atoms' spin on one Sb and four O, it has 4 O at 1.98 Å, where Ge had 4 O at 1.78 Å. At a charge of −1, it has 4 O at 2.09 Å, where Ge had 4 O at 1.78 Å.", "HSE06 often makes so wide a gap too narrow, by a few tenths of an eV or, in the widest, by over 2 eV, so levels may lie further from one edge or both than is given, and one just inside the true gap may be missed.", "The remaining notes are on the crystal's structure and ground state.", "Learned potentials relaxed some other structures of this formula and put them higher, and DFT didn't calculate them, so one may still be lower."]}, "run_times": {"this_property": ["Our DFT code, r²SCAN single point (14 atoms, 4×4×4 k-mesh): 2 s on 4 vCPUs (AMD EPYC).", "Our DFT code, HSE06 single point (14 atoms, 4×4×4 k-mesh): 8 s on 16 vCPUs (AMD EPYC).", "Our DFT code, r²SCAN single point with band energies (14 atoms, 5×5×5 k-mesh, bands at 4 k-points): 2 s on 4 vCPUs (AMD EPYC).", "Our DFT code, r²SCAN DFPT Γ-point phonons, permittivity and Born charges with their ground state (14 atoms, 4×4×4 k-mesh, 4×4×4 k-mesh for the field's response in a reduced basis): 1.7 min on 16 vCPUs (Intel Xeon).", "pydefect, finite-size charge corrections, 9 runs: 2 s each on 4 vCPUs, summing to 18 s.", "Its runs, timed or not, include those on the perfect crystal, and the semilocal search for the defect's structures."]}}